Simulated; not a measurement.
{"formula": "Na2Cr2VTe6", "space_group": "C2/m", "property": "Bader charges", "method": {"name": "r²SCAN+rVV10, with Bader's analysis of the density", "program": "our DFT code", "known_error": "In our tests on over 100 crystals, our DFT code's and VASP's mean charges of an element differed by 0.01 e in the median, and by about 0.3 e at most, in perchlorates, where our DFT code's match a calculation with all the electrons."}, "notes": ["A Bader charge is not an oxidation state: in a salt it's usually smaller, and in an alloy it also counts how the atoms share the space.", "Our own script averages the atoms' charges, and gives any maximum of the density on a bond between two like atoms of a non-metal or metalloid to those atoms.", "Electrons between the atoms, as in an electride, count as an atom's unless the density has a maximum there.", "The values leave out spin–orbit coupling.", "The remaining notes are on the crystal's structure and ground state.", "r²SCAN+rVV10 can give a metal moments that are too large, or that the real one lacks, and can choose the wrong order."], "caution": "The crystal's structure or ground state is in some doubt; see the notes after the results.", "values": {"mean_charges_e": {"Na": 0.84, "Cr": 1.01, "V": 1.2, "Te": -0.82}, "mean_basin_volumes_Å3": {"Na": 10.2, "Cr": 12.1, "V": 11.9, "Te": 40.5}}, "structure": {"cell": {"a": 6.836, "b": 11.605, "c": 7.903, "beta": 106.56}, "sites": [["Na", "4g", 0, 0.1649, 0], ["Cr", "4h", 0, 0.3304, 0.5], ["V", "2c", 0, 0, 0.5], ["Te", "4i", 0.2704, 0, 0.295], ["Te", "8j", 0.2403, 0.1655, 0.7076]], "relaxed_in": "r²SCAN+rVV10", "starting_structure": "a calculated one from the Alexandria database"}, "ground_state": {"method": "r²SCAN+rVV10", "program": "our DFT code", "energy_above_hull_meV_per_atom": 53, "magnetic_order": "ferromagnetic", "kind_of_order_is_decided_in_this_method": false}, "notes_on_the_results": {"notes": ["The remaining notes are on the crystal's structure and ground state.", "The magnetic order is undecided, since the lowest states are too close to rank with confidence."]}, "run_times": {"this_property": ["Our DFT code, r²SCAN+rVV10 single point with Bader charges (11 atoms, 360 k-points, spin-polarised): 1.9 min on 16 vCPUs (Intel Xeon)."]}}